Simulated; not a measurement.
{"formula": "Y2Pt3AgGa4", "space_group": "P-4m2", "property": "orbital make-up of the electronic states", "method": {"name": "r²SCAN, with Löwdin's projections of the states", "program": "our DFT code", "known_error": "In our tests on 61 crystals, our DFT code and VASP agreed within 0.05 eV on a centre and 1 point on a share nine times in ten, but another choice of orbitals often changes a share by 10 to 60% of itself, and typically moves a centre by 0.1 eV, or by 0.3 for an early metal's d and 0.7 for a metal's p."}, "notes": ["Our DFT code projects the states on free atoms' orbitals, made orthogonal by Löwdin's method, and our own script averages over energy, so counts and shares are approximate.", "A shell's centre is the mean energy of the middle 80% of its filled states, over all its element's atoms, and its marks are the means around their 10% and 90% points. Its count includes its share of the bonds, so a formally empty shell has one too.", "Energies are from the Fermi level, and states are counted down to −12 eV, or −17 for Y 4d, Ga 4s and Ga 4p. A shell may have gaps between its marks, so its centre is a mean and needn't be a level. Weight in a distant band can pull a mark far out, and the centre too.", "Densities of states are of both spins, and are converged to about 5%, except beside narrow peaks and in dips. Those at the Fermi level are averaged over about 0.1 eV, so beside a steep edge they take in its tail.", "The rest of the states lies in shells that aren't named, such as most elements' outer s, or in no orbital, as between the atoms. Most metals' empty p shells aren't projected on, so their neighbours' counts and shares take in part of that weight.", "The d shell of Y is wide enough to take in part of the neighbours' states, so its weight in the filled states and at the Fermi level can be too high.", "These states are calculated without spin–orbit coupling, which would split Pt 5d."], "values": {"filled_shells": {"Y 4d": {"electrons_per_atom": 1.9, "centre_eV": -2.55, "lower_mark_eV": -7.0, "upper_mark_eV": -0.2}, "Pt 5d": {"electrons_per_atom": 9.0, "centre_eV": -3.67, "lower_mark_eV": -5.3, "upper_mark_eV": -2.1}, "Ag 4d": {"electrons_per_atom": 9.7, "centre_eV": -5.5, "lower_mark_eV": -6.4, "upper_mark_eV": -3.8}, "Ga 4s": {"electrons_per_atom": 1.2, "centre_eV": -7.02, "lower_mark_eV": -9.3, "upper_mark_eV": -1.8}, "Ga 4p": {"electrons_per_atom": 2.3, "centre_eV": -3.35, "lower_mark_eV": -7.0, "upper_mark_eV": -0.4}}, "states_at_the_fermi_level_per_eV_per_atom": 0.48, "mean_states_per_eV_per_atom_in_ranges_from_the_fermi_level": {"−1.5 to 0 eV": 0.48, "−0.3 to 0 eV": 0.56, "0 to 0.3 eV": 0.46, "0 to 1.5 eV": 0.39}, "shares_at_the_fermi_level_percent": {"Ga 4p": 37, "Y 4d": 33, "Pt 5d": 17, "Ga 4s": 3, "Ag 4d": 2, "the rest": 7}, "states_at_the_fermi_level_per_eV_per_atom_of_its_element": {"Y 4d": 0.81, "Pt 5d": 0.28, "Ag 4d": 0.096, "Ga 4s": 0.035, "Ga 4p": 0.45}}, "structure": {"cell": {"a": 4.201, "c": 10.578}, "sites": [["Y", "2g", 0, 0.5, 0.2604], ["Pt", "1a", 0, 0, 0], ["Pt", "2g", 0, 0.5, 0.6337], ["Ag", "1b", 0.5, 0.5, 0], ["Ga", "1c", 0.5, 0.5, 0.5], ["Ga", "1d", 0, 0, 0.5], ["Ga", "2g", 0, 0.5, 0.863]], "relaxed_in": "r²SCAN", "starting_structure": "a calculated one from the Alexandria database"}, "ground_state": {"method": "r²SCAN", "program": "our DFT code", "energy_above_hull_meV_per_atom": 45, "magnetic_order": "none"}, "notes_on_the_results": {"notes": ["Within 1.5 eV of the Fermi level the density of states, per eV and atom and averaged over about 0.1 eV, is highest (0.66) at −0.30 eV. It stays above half of that from −1.68 to +1.23 eV, which reaches beyond those 1.5 eV. Within 1.5 eV of the Fermi level it is lowest (0.29) at +1.35 eV."]}, "run_times": {"this_property": ["Our DFT code, r²SCAN single point with density of states (10 atoms, 324 k-points, 1,792-point k-mesh for the density of states): 36 s on 16 vCPUs (AMD EPYC)."]}}